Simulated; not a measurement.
{"material": "amorphous Al₆₁Hf₁₈Si₁₄Zr₇ oxide", "nominal_atomic_percent": {"Al": 22.63, "Hf": 6.68, "O": 62.89, "Si": 5.19, "Zr": 2.6}, "how_its_cells_were_made": "The learned potential PET-MAD-S 1.6 cooled 6 melts of about 99 atoms (starting temperature 2900 to 3800 K) at 65 to 84 K/ps, with its pressure corrected to DFT's, to 45% of their starting temperature, and then to 300 K in a few ps. VASP, in r²SCAN+rVV10 without spin, then relaxed each glass's atoms and volume at 0 K. Springs kept the hot anions from pairing. So fast a quench leaves more disorder than a real glass has, and the composition may really crystallise or unmix.", "cell": "Number 6 of 6. One cell's values scatter about the glass's.", "atoms_in_the_cell": {"Al": 22, "Hf": 7, "O": 61, "Si": 5, "Zr": 2}, "structure": {"method": "A learned potential's quench, last relaxed in r²SCAN+rVV10 by our DFT code.", "cubic_cell_side_angstrom": 10.235, "positions_angstrom": {"Al": [[6.21, 5.85, 3.66], [0.23, 3.94, 6.34], [4.38, 2.4, 0.18], [7.42, 7.71, 1.93], [3.33, 0.59, 5.69], [9.24, 2.52, 1.73], [3.27, 4.72, 1.57], [0.54, 6.12, 0.76], [6.46, 4.13, 1.59], [1.78, 9.3, 3.54], [7.63, 5.48, 6.56], [4.61, 7.45, 0.85], [6.5, 8.77, 9.72], [2.8, 9.91, 0.74], [0.45, 9.5, 6.31], [10.05, 9.15, 1.05], [2.23, 4.42, 9.07], [6.14, 0.79, 1.56], [4.19, 3.38, 3.92], [6.35, 0.96, 8.49], [5.11, 8.54, 6.84], [5.99, 0.63, 5.07]], "Hf": [[1.76, 1.54, 8.23], [3.02, 5.76, 6.45], [9.1, 7.38, 8.8], [2.2, 8.19, 8.52], [8.88, 3.8, 9.08], [5.75, 5.16, 9.02], [4.93, 2.96, 6.82]], "O": [[9.71, 0.15, 10.15], [1.36, 9.66, 1.87], [7.63, 6.17, 8.23], [6.24, 1.39, 6.7], [6.6, 0.26, 10.15], [3.8, 6.39, 2.07], [2.72, 2.7, 9.67], [7.99, 7.88, 0.18], [5.52, 4.26, 3.18], [5.55, 9.44, 8.27], [1.08, 2.58, 5.62], [7.18, 4.22, 10.09], [8.18, 3.82, 2.48], [3.23, 8.27, 0.17], [4.61, 1.89, 4.83], [0.35, 8.2, 7.57], [8.87, 8.91, 2.38], [6.2, 4.53, 7.14], [3.29, 1.79, 7.03], [1.93, 5.09, 0.51], [2.05, 6.18, 8.42], [10.03, 0.4, 5.01], [0.78, 8.42, 4.73], [4.83, 6.61, 4.47], [4.12, 0.76, 1.0], [2.14, 9.89, 6.73], [5.87, 8.55, 1.38], [5.28, 2.37, 8.84], [4.6, 4.43, 0.42], [8.07, 1.24, 1.81], [5.46, 7.04, 9.58], [9.68, 5.58, 9.72], [9.72, 4.37, 4.57], [0.48, 7.8, 0.03], [1.07, 5.47, 6.15], [2.1, 10.18, 9.37], [3.82, 4.57, 8.03], [7.92, 2.27, 4.58], [6.68, 6.0, 1.9], [2.19, 0.69, 4.23], [7.2, 7.45, 3.76], [2.95, 3.52, 2.74], [7.58, 9.58, 5.28], [0.03, 1.9, 3.05], [3.64, 7.61, 7.09], [3.33, 8.58, 3.31], [8.09, 1.73, 8.63], [10.19, 0.62, 7.61], [0.18, 6.34, 2.45], [5.78, 2.49, 1.34], [8.18, 9.27, 8.31], [8.88, 4.23, 7.03], [4.7, 9.71, 5.6], [8.77, 6.98, 5.75], [6.33, 0.35, 3.33], [0.91, 3.53, 8.07], [3.88, 4.2, 5.48], [6.4, 7.45, 6.31], [7.3, 4.95, 4.81], [9.92, 2.98, 0.25], [2.37, 6.32, 4.34]], "Si": [[8.26, 3.77, 4.14], [3.59, 7.04, 3.58], [0.78, 1.58, 4.44], [9.01, 0.38, 8.74], [7.52, 7.96, 5.27]], "Zr": [[8.41, 0.41, 3.57], [0.28, 6.39, 4.42]]}}, "density": {"method": "The volume that VASP's r²SCAN+rVV10 gave after the learned potential's quench.", "known_error": "It was 4% from the measured density (root mean square) in 45 oxide glasses and dense films.", "g_per_cm3": 4.87}, "thermal_conductivity": {"method": "Calculated by the harmonic theory of Allen and Feldman, in r²SCAN+rVV10 without spin, by our plane-wave PAW DFT code. That relaxed the cell's atoms again at its volume, to 0.003 eV/Å, and found its force constants by perturbation theory, at 500 eV and Γ. They were interpolated to 4×4×4 wavevectors, with the long-ranged forces of the Born charges. A mode's diffusivity sums its couplings to the others by the heat flux, and we gave that sum's delta function a Gaussian's standard deviation of 1.5 meV, which is four spacings of the lower half of the modes. The modes have Bose–Einstein statistics, and the structure is frozen at every temperature. Anharmonicity, the long free paths of sound waves, any electrons' heat and a film's interfaces are left out.", "known_error": "It usually reads low, and it failed its check on films. For about 55 bulk oxide glasses at room temperature, it gave a median 0.8 of the measured value, and 0.65 to 1.1 for eight in ten. About a quarter of those were measured as diffusivities, which we multiplied by our own heat capacities. For 19 oxide and nitride films the median was 0.8 too, but that range was 0.5 to 1.6, and it predicted the changes between one laboratory's films no better than assuming none. In–Zn and In–Ga–Zn oxides read 0.45 to 0.75, and no oxide of Hf or Zr could be checked. Other temperatures are nearly unchecked, and the cold values can be much lower still, as Si₃N₄'s was at 100 K.", "at_300_k_w_per_m_k": 1.06, "along_x_y_and_z_at_300_k_w_per_m_k": [1.02, 1.08, 1.09], "by_temperature_w_per_m_k": {"100 K": 0.416, "150 K": 0.644, "200 K": 0.825, "250 K": 0.96, "300 K": 1.06, "400 K": 1.19, "500 K": 1.27, "600 K": 1.32}}, "dielectric_response": {"method": "Perturbation theory in r²SCAN+rVV10 by our DFT code, on a shifted 2×2×2 mesh, with the ions' part from the harmonic modes at Γ. One soft mode can dominate that part in a cell.", "known_error": "These weren't themselves checked against measurements. In 356 oxide cells both constants were a median 2% above those of a method in VASP, whose static constant erred by about 25% against measured oxides. That one was 1.6 to 1.8 times too high for five of nine films with much La or Zr, and only 0.4 to 0.6 of the four highest measured constants, those of Nb₂O₅, SrTa₂O₆, LaLuO₃ and a bismuth borate.", "electronic_dielectric_constant": 3.26, "static_dielectric_constant": 11.0, "mean_born_charges_e": {"Al": 2.92, "Hf": 4.6, "O": -2.0, "Si": 3.24, "Zr": 4.61}}, "run_times": ["r²SCAN+rVV10 relaxation, perturbation theory with a field and Allen–Feldman sums in our DFT code (97 atoms): 406 s on 16 vCPUs (AMD EPYC)."]}